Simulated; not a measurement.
{"formula": "Ba3SiS5", "space_group": "I4/mcm", "property": "Seebeck coefficient against doping and temperature", "of": {"carriers": "holes"}, "method": {"name": "Boltzmann equation at a constant relaxation time, on HSE06's bands with spin–orbit coupling, as our own script fitted them to its levels and r²SCAN's", "program": "The DFT code and BoltzTraP2 26.3.1", "known_error": "In our only tests with gaps over 1 eV in r²SCAN, on three oxides and TiCoSb, whose gaps reach 2.2 eV, it fell short of all 14 measured coefficients, typically by a third."}, "notes": ["BoltzTraP2 interpolated the bands from 108 k-points that symmetry leaves distinct, and misses further points near the edges by about 2 meV.", "Each mass is that of one parabolic band with as many holes and the same conductivity or Seebeck coefficient.", "The values without an axis are for grains of all orientations side by side.", "While one sign of carrier conducts, the coefficient depends on how the relaxation time changes with energy, and not on its length. The second set of values has scattering in proportion to the density of states, which in doped crystals missed measurements by more, nearly always falling short, and sometimes had the wrong sign.", "Doping only moves the Fermi level in the static crystal's bands, which is crude at 10²¹ per cm³. Phonon drag and polarons are left out, and whether the crystal can be so doped or so heated isn't calculated.", "The remaining notes are on the crystal's structure and ground state.", "The gap in r²SCAN+rVV10 is typically 20 to 30% too narrow, by our tests."], "values": {"net_doping_per_cm3": [1e+18, 1e+19, 1e+20, 1e+21], "seebeck_coefficient_microvolt_per_K": {"300 K": [464, 272, 131, 49], "600 K": [607, 412, 233, 99], "900 K": [689, 491, 300, 134]}, "seebeck_coefficient_with_scattering_by_density_of_states_microvolt_per_K": {"300 K": [394, 202, 43, -23], "600 K": [498, 301, 119, -3], "900 K": [575, 378, 186, 30]}, "seebeck_coefficient_by_axis_microvolt_per_K": {"a": {"300 K": [471, 280, 148, 63], "600 K": [632, 436, 258, 116], "900 K": [712, 514, 321, 148]}, "c": {"300 K": [459, 266, 117, 28], "600 K": [582, 386, 205, 69], "900 K": [660, 462, 270, 108]}}, "conductivity_over_relaxation_time_1e18_per_ohm_m_s": {"300 K": [0.041, 0.4, 3.7, 23], "600 K": [0.032, 0.31, 2.9, 19], "900 K": [0.022, 0.22, 2.1, 15]}, "conductivity_over_relaxation_time_by_axis_1e18_per_ohm_m_s": {"a": {"300 K": [0.027, 0.27, 2.6, 22], "600 K": [0.024, 0.24, 2.3, 18], "900 K": [0.019, 0.18, 1.8, 15]}, "c": {"300 K": [0.069, 0.68, 6.0, 26], "600 K": [0.047, 0.47, 4.1, 21], "900 K": [0.029, 0.28, 2.6, 16]}}, "fermi_level_below_the_valence_band_top_eV": {"300 K": [-0.07, -0.01, 0.09, 0.24], "600 K": [-0.22, -0.1, 0.03, 0.21], "900 K": [-0.41, -0.23, -0.05, 0.16]}, "conductivity_mass_in_electron_masses": {"300 K": [0.69, 0.7, 0.76, 1.2], "600 K": [0.89, 0.9, 0.97, 1.5], "900 K": [1.3, 1.3, 1.4, 1.9]}, "seebeck_mass_in_electron_masses": {"300 K": [0.8, 0.82, 1.1, 1.7], "600 K": [1.2, 1.2, 1.4, 1.8], "900 K": [1.5, 1.5, 1.6, 1.7]}, "highest_power_factor_over_relaxation_time_1e10_W_per_m_K2_s": {"300 K": 8.9, "600 K": 21, "900 K": 29}, "doping_at_that_power_factor_per_cm3": {"300 K": 3e+20, "600 K": 4e+20, "900 K": 6e+20}, "seebeck_coefficient_at_that_power_factor_microvolt_per_K": {"300 K": 93, "600 K": 141, "900 K": 169}, "with_a_coefficient_of_at_least_100_microvolt_per_K": {"highest_power_factor_over_relaxation_time_1e10_W_per_m_K2_s": {"300 K": 8.8}, "doping_at_that_power_factor_per_cm3": {"300 K": 3e+20}, "seebeck_coefficient_at_that_power_factor_microvolt_per_K": {"300 K": 100}}, "gap_of_these_bands_eV": 3.15}, "structure": {"cell": {"a": 8.428, "c": 13.456}, "sites": [["Ba", "4a", 0, 0, 0.25], ["Ba", "8h", 0.1654, 0.6654, 0], ["Si", "4b", 0, 0.5, 0.25], ["S", "4c", 0, 0, 0], ["S", "16l", 0.1409, 0.6409, 0.3453]], "relaxed_in": "r²SCAN+rVV10", "starting_structure": "a calculated one from the Alexandria database"}, "ground_state": {"method": "r²SCAN+rVV10", "program": "dft", "energy_above_hull_meV_per_atom": 21, "magnetic_order": "none"}, "notes_on_the_results": {"notes": ["The bands are r²SCAN's, corrected by a fit to HSE06's own levels at 34 k-points. Near the edges the fit misses a point that is left out of it by about 3 meV, on average.", "The bands have a gap of 3.15 eV, against a gap of 2.58 eV in r²SCAN with spin–orbit coupling.", "Within 0.3 eV of their top, the valence bands have maxima at the zone-boundary point k = (0, 0, 1) (one valley), at the zone-boundary point k = (0.5, 0.5, 0) (2 valleys, 0.12 eV lower), at Γ (one valley, 0.25 eV lower), at a point near k = (0.27, 0.22, 0.95) (4 valleys, 0.26 eV lower) and further off at other points. Here k is in the reciprocal axes of the conventional cell. Valleys with a barrier of under 15 meV between them count as one.", "The highest power factor is sought among the dopings of 10¹⁷ to 10²¹ per cm³ that give the coefficient the carriers' own sign, and leave the Fermi level within 0.5 eV of the gap. At 300 K its coefficient is under 100 μV/K in size, so the carriers' own conduction of heat would leave a poor thermoelectric.", "The remaining notes are on the crystal's structure and ground state.", "The crystal lies 21 meV per atom above another structure of this formula, a measured one (COD 2107161) in space group Pnma."]}, "run_times": {"this_property": ["r²SCAN single point, 2 runs (18 atoms): 9 s (3×3×3 k-mesh) and 19 s (5×5×5 k-mesh) on 4 vCPUs (AMD EPYC).", "r²SCAN single point with band energies (18 atoms, 3×3×3 k-mesh, bands at 37 k-points): 11 s on 16 vCPUs (AMD EPYC).", "r²SCAN single point with band energies (18 atoms, 3×3×3 k-mesh, bands at 17 k-points): 19 s on 4 vCPUs (AMD EPYC).", "r²SCAN+SOC single point with band energies, 4 runs (18 atoms, 3×3×3 k-mesh): from 12 s (bands at 4 k-points) to 2.7 min (bands at 94 k-points) on 16 vCPUs, summing to 3.4 min.", "Gaussian-process model of a hybrid's correction to the bands, 3 runs: 1 to 2 s each on 4 vCPUs (Intel Xeon), summing to 5 s.", "HSE06+SOC single point with band energies, 2 runs (18 atoms, 2×2×2 k-mesh, light settings): 3.0 min (bands at 12 k-points) and 6.3 min (bands at 18 k-points) on 16 vCPUs (Intel Xeon).", "BoltzTraP2, band interpolation and Boltzmann transport (18 atoms, 13 bands, 108 irreducible k-points): 7 s on 4 vCPUs (Intel Xeon).", "BoltzTraP2, band interpolation and search for valleys (18 atoms, 13 bands, 108 irreducible k-points): 3 s on 4 vCPUs (Intel Xeon).", "Together these used 3.5 vCPU-hours."]}}